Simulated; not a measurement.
{"formula": "CoNi7", "space_group": "Fm-3m", "property": "magnetic ground state among collinear orders", "method": {"name": "r²SCAN", "program": "dft", "known_error": "On metals of V to Ni other than oxides and halides in our tests, it told rightly whether a magnet has a net moment or is an antiferromagnet in 82 of 96, made strong magnets' net moments 14% too large on average, and gave moments to 13 of 22 that have no magnetic order. Its competing phases and elements may have used one too. Put on one zero, their energies agreed within 0.13 meV per atom in nine of ten, but about one magnetic run in fifty ended in another state."}, "notes": ["The moments are spins alone, and a site's is that within a sphere whose radius is about 0.4 of its atom's shortest bond.", "A label such as Ni1 counts that element's sites, in the structure's order.", "Moments that are too large can reverse the polarisation's sign, as they do in iron.", "r²SCAN puts the magnetic metals Cr, Fe and Co too low in energy beside many of their compounds, so one that has been made can seem unstable, most of all where that element is among its competing phases.", "In our tests r²SCAN made most magnetic metals' net moments too large, a few by over half. A weak moment can be several times too large, and even a large one may not be real."], "caution": "Some of these results are doubtful; see the notes after them.", "structure": {"cell": {"a": 6.967}, "sites": [["Co", "4a", 0, 0, 0], ["Ni", "4b", 0.5, 0.5, 0.5], ["Ni", "24d", 0, 0.25, 0.25]], "relaxed_in": "r²SCAN", "starting_structure": "a calculated one from the Alexandria database"}, "values": {"magnetic_order": "ferromagnetic", "kind_of_order_is_decided_in_this_method": true, "net_moment_μB_per_formula_unit": 6.92, "magnetisation_T": 0.95, "site_moments_μB": {"Co": 1.96, "Ni1": 0.78, "Ni2": 0.8}, "spin_polarisation_at_fermi_level_percent": -72, "list_of_orders": [{"order": "parallel spins", "energy_meV_per_magnetic_atom": 0}, {"order": "spins opposed in half of the Co–Ni2 pairs at 2.46 Å and half of the Co–Ni1 pairs at 3.48 Å", "energy_meV_per_magnetic_atom": 51}, {"order": "spins opposed in 1/4 of the Co–Ni2 pairs at 2.46 Å and half of the Co–Ni1 pairs at 3.48 Å", "energy_meV_per_magnetic_atom": 78}, {"order": "spins opposed in all of the Co–Ni2 pairs at 2.46 Å and all of the Co–Ni1 pairs at 3.48 Å (0.6 to 0.9 μB on Ni)", "energy_meV_per_magnetic_atom": 85}]}, "ground_state": {"method": "r²SCAN", "program": "dft", "energy_above_hull_meV_per_atom": 11}, "notes_on_the_results": {"notes": ["By their coarse meshes of k-points, the list's energies can be several meV off.", "The polarisation is averaged over about 0.1 eV, and is negative since it favours the minority spin.", "This is the lowest state found from 11 collinear starts. The list's distances and energies, per Co or Ni atom, are from rougher runs with fewer k-points, on the structure relaxed from parallel spins. With the two compared states relaxed and with the full k-points, the best other state lies 38 meV per Co or Ni atom higher. The list leaves out further states, from +96 up."]}}